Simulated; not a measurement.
{"formula": "La2Cu4Ga3Al", "space_group": "P-4m2", "property": "Bader charges", "method": {"name": "r²SCAN, with Bader's analysis of the density", "program": "our DFT code", "known_error": "In our tests on over 100 crystals, our DFT code's and VASP's mean charges of an element differed by 0.01 e in the median, and by about 0.3 e at most, in perchlorates, where our DFT code's match a calculation with all the electrons."}, "notes": ["Sites are numbered by element in the order of the structure's list, and are given only where an element's atoms differ by 0.05 e or more.", "A Bader charge is not an oxidation state: in a salt it's usually smaller, and in an alloy it also counts how the atoms share the space.", "Our own script averages the atoms' charges, and gives any maximum of the density on a bond between two like atoms of a non-metal or metalloid to those atoms.", "Electrons between the atoms, as in an electride, count as an atom's unless the density has a maximum there."], "values": {"mean_charges_e": {"La": 1.53, "Cu": -0.78, "Ga": -0.3, "Al": 1.0}, "charges_of_unlike_sites_e": {"Cu1": -0.43, "Cu2": -0.43, "Cu3": -1.14, "Ga1": -0.26, "Ga2": -0.32}, "mean_basin_volumes_Å3": {"La": 21.9, "Cu": 18.1, "Ga": 18.4, "Al": 12.5}}, "structure": {"cell": {"a": 4.262, "c": 10.122}, "sites": [["La", "2g", 0, 0.5, 0.2432], ["Cu", "1a", 0, 0, 0], ["Cu", "1b", 0.5, 0.5, 0], ["Cu", "2g", 0, 0.5, 0.6306], ["Ga", "1c", 0.5, 0.5, 0.5], ["Ga", "2g", 0, 0.5, 0.8749], ["Al", "1d", 0, 0, 0.5]], "relaxed_in": "r²SCAN", "starting_structure": "a calculated one from the Alexandria database"}, "ground_state": {"method": "r²SCAN", "program": "our DFT code", "energy_above_hull_meV_per_atom": 35, "magnetic_order": "none"}, "run_times": {"this_property": ["Our DFT code, r²SCAN single point with Bader charges (10 atoms, 486 k-points): 54 s on 4 vCPUs (AMD EPYC)."]}}